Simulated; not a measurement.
{"formula": "Cr2Rh6Ir", "space_group": "C2/m", "property": "orbital make-up of the electronic states", "method": {"name": "r²SCAN, with Löwdin's projections of the states", "program": "our DFT code", "known_error": "In our tests on 61 crystals, our DFT code and VASP agreed within 0.05 eV on a centre and 1 point on a share nine times in ten, but another choice of orbitals often changes a share by 10 to 60% of itself, and typically moves a centre by 0.1 eV, or by 0.3 for an early metal's d and 0.7 for a metal's p."}, "notes": ["Our DFT code projects the states on free atoms' orbitals, made orthogonal by Löwdin's method, and our own script averages over energy, so counts and shares are approximate.", "A shell's centre is the mean energy of the middle 80% of its filled states, over all its element's atoms, and its marks are the means around their 10% and 90% points. Its count includes its share of the bonds, so a formally empty shell has one too.", "Energies are from the Fermi level, and states are counted down to −12 eV, or −17 for Cr 3d. A shell may have gaps between its marks, so its centre is a mean and needn't be a level. Weight in a distant band can pull a mark far out, and the centre too.", "Densities of states are of both spins, and are converged to about 5%, except beside narrow peaks and in dips. Those at the Fermi level are averaged over about 0.1 eV, so beside a steep edge they take in its tail.", "The rest of the states lies in shells that aren't named, such as most elements' outer s, or in no orbital, as between the atoms. Most metals' empty p shells aren't projected on, so their neighbours' counts and shares take in part of that weight.", "These states are calculated without spin–orbit coupling, which would split Ir 5d.", "The remaining notes are on the crystal's structure and ground state.", "r²SCAN puts the magnetic metals Cr, Fe and Co too low in energy beside many of their compounds, so one that has been made can seem unstable, most of all where that element is among its competing phases.", "r²SCAN can give a metal moments that are too large, or that the real one lacks, and can choose the wrong order."], "caution": "The crystal's structure or ground state is in some doubt; see the notes after the results.", "structure": {"cell": {"a": 11.433, "b": 3.771, "c": 6.03, "beta": 108.53}, "sites": [["Cr", "4i", 0.4431, 0, 0.6754], ["Rh", "4i", 0.1092, 0, 0.6642], ["Rh", "4i", 0.2204, 0, 0.3339], ["Rh", "4i", 0.3351, 0, 0.9995], ["Ir", "2a", 0, 0, 0]], "relaxed_in": "r²SCAN", "starting_structure": "a calculated one from the Alexandria database"}, "values": {"filled_shells": {"Cr 3d": {"electrons_per_atom": 4.9, "centre_eV": -2.32, "lower_mark_eV": -5.0, "upper_mark_eV": -0.5}, "Rh 4d": {"electrons_per_atom": 8.2, "centre_eV": -3.05, "lower_mark_eV": -5.4, "upper_mark_eV": -0.8}, "Ir 5d": {"electrons_per_atom": 7.8, "centre_eV": -3.64, "lower_mark_eV": -5.7, "upper_mark_eV": -0.9}}, "states_at_the_fermi_level_per_eV_per_atom": 0.92, "mean_states_per_eV_per_atom_in_ranges_from_the_fermi_level": {"−1.5 to 0 eV": 1.24, "−0.3 to 0 eV": 0.93, "0 to 0.3 eV": 0.92, "0 to 1.5 eV": 0.95}, "shares_at_the_fermi_level_percent": {"Rh 4d": 63, "Cr 3d": 20, "Ir 5d": 9, "the rest": 8}, "states_at_the_fermi_level_per_eV_per_atom_of_its_element": {"Cr 3d": 0.82, "Rh 4d": 0.87, "Ir 5d": 0.78}}, "ground_state": {"method": "r²SCAN", "program": "our DFT code", "energy_above_hull_meV_per_atom": 46, "magnetic_order": "ferromagnetic", "kind_of_order_is_decided_in_this_method": false}, "notes_on_the_results": {"notes": ["Within 1.5 eV of the Fermi level the density of states, per eV and atom and averaged over about 0.1 eV, is highest (1.45) at −1.10 eV. Within 1.5 eV of the Fermi level it is lowest (0.46) at the upper end of that range.", "The remaining notes are on the crystal's structure and ground state.", "The magnetic order is undecided, since the lowest states are too close to rank with confidence."]}, "run_times": {"this_property": ["Our DFT code, r²SCAN single point with density of states (9 atoms, 600 k-points, 3,888-point k-mesh for the density of states, spin-polarised): 2.2 min on 16 vCPUs (AMD EPYC)."]}}